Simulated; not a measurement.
{"series": "Responses to fields and strains: ZrO2 with 2n La on cation sites, n Ge on cation sites and n anion vacancies, in a cell of 32 formula units, stress-free", "what_changes": "the number n", "about": "These values are gathered from the members' own records, and the series may have further members that aren't given here. A pair of members is compared in the methods that have both. The methods disagree on it if two put it in opposite orders, each by more than any stated margin, and it's otherwise too close to tell if one is within that margin. Signs are counted likewise. A percentage is null where the mean size is within the margin. Agreement between methods doesn't show that they're right.", "quantities": [{"quantity": "the polar phase's mean static permittivity", "methods_and_checks": ["DFT, for one domain at 0 K, from structures that the learned potential PET-MAD proposed. Each functional has its own relaxations. Against measurements, the static permittivity of stress-free cells in r²SCAN+rVV10 had errors of −31 to +145% (8 values) in HfO2 and its alloys and −11 to +27% (6 values) in ZrO2 and its alloys."], "members": [{"member": "n = 0 (Zr32O64)", "r²SCAN+rVV10": 25.0, "r²SCAN": 25.8, "PBEsol": 26.4, "LDA": 24.5, "HSE06": 24.8}, {"member": "n = 1 (Zr29La2GeO63)", "note": "In HSE06 the polar cell lies 26% of the way from the pure phase to the tetragonal phase, so its piezoelectric constants can be far from an undistorted one's.", "r²SCAN+rVV10": 28.4, "r²SCAN": 29.3, "PBEsol": 29.9, "LDA": 29.8, "HSE06": 28.5}, {"member": "n = 2 (Zr26La4Ge2O62)", "note": "In every method the polar cell lies 27 to 30% of the way from the pure phase to the tetragonal phase, so its piezoelectric constants can be far from an undistorted one's. Of two searches for the stress-free polar phase, before any neutral vacancy was added, the less distorted cell was kept, which lay 27% of the way to another phase or variant. The other, at 43%, was 5 meV per formula unit lower in r²SCAN+rVV10.", "r²SCAN+rVV10": 26.8, "r²SCAN": 27.2, "PBEsol": 28.3, "HSE06": 26.4}], "agreement": {"margin": 0.3, "all methods": {"on_each_member's_sign": {"agree": 3, "disagree": 0}, "on_each_pair's_order": {"agree": 3, "disagree": 0}}, "r²SCAN against r²SCAN+rVV10": {"on_each_member's_sign": {"agree": 3, "disagree": 0}, "on_each_pair's_order": {"agree": 3, "disagree": 0}, "mean_difference": 0.7, "mean_absolute_difference_as_percent_of_the_mean_size": 2.6, "mean_absolute_difference_in_changes_between_members_as_percent_of_their_mean_size": 14.7}, "PBEsol against r²SCAN+rVV10": {"on_each_member's_sign": {"agree": 3, "disagree": 0}, "on_each_pair's_order": {"agree": 3, "disagree": 0}, "mean_difference": 1.47, "mean_absolute_difference_as_percent_of_the_mean_size": 5.5, "mean_absolute_difference_in_changes_between_members_as_percent_of_their_mean_size": 2.9}, "HSE06 against r²SCAN+rVV10": {"on_each_member's_sign": {"agree": 3, "disagree": 0}, "on_each_pair's_order": {"agree": 3, "disagree": 0}, "mean_difference": -0.167, "mean_absolute_difference_as_percent_of_the_mean_size": 0.9, "mean_absolute_difference_in_changes_between_members_as_percent_of_their_mean_size": 14.7}, "LDA against r²SCAN+rVV10": {"on_each_member's_sign": {"agree": 2, "disagree": 0}, "on_each_pair's_order": {"agree": 1, "disagree": 0}, "mean_difference": 0.45, "mean_absolute_difference_as_percent_of_the_mean_size": 3.6, "mean_absolute_difference_in_changes_between_members_as_percent_of_their_mean_size": 55.9}}}, {"quantity": "the polar phase's e33, in C/m²", "methods_and_checks": ["DFT, for one domain at 0 K, from structures that the learned potential PET-MAD proposed. Each functional has its own relaxations. Signs are for an axis along the polarisation, as counted from the fluorite structure. This quantity wasn't checked against measurements in HfO2 or ZrO2."], "members": [{"member": "n = 0 (Zr32O64)", "r²SCAN+rVV10": -1.66, "r²SCAN": -1.48, "PBEsol": -1.56, "LDA": -1.78, "HSE06": -1.41}, {"member": "n = 1 (Zr29La2GeO63)", "note": "In HSE06 the polar cell lies 26% of the way from the pure phase to the tetragonal phase, so its piezoelectric constants can be far from an undistorted one's.", "r²SCAN+rVV10": -1.12, "r²SCAN": -0.98, "PBEsol": -1.06, "LDA": -1.27, "HSE06": -1.06}, {"member": "n = 2 (Zr26La4Ge2O62)", "note": "In every method the polar cell lies 27 to 30% of the way from the pure phase to the tetragonal phase, so its piezoelectric constants can be far from an undistorted one's. Of two searches for the stress-free polar phase, before any neutral vacancy was added, the less distorted cell was kept, which lay 27% of the way to another phase or variant. The other, at 43%, was 5 meV per formula unit lower in r²SCAN+rVV10.", "r²SCAN": -0.61, "PBEsol": -0.79, "HSE06": -0.66}]}, {"quantity": "the polar phase's d33 with its plane clamped, in pm/V", "methods_and_checks": ["DFT, for one domain at 0 K, from structures that the learned potential PET-MAD proposed. Each functional has its own relaxations. Signs are for an axis along the polarisation, as counted from the fluorite structure. This quantity wasn't checked against measurements in HfO2 or ZrO2."], "members": [{"member": "n = 0 (Zr32O64)", "r²SCAN+rVV10": -4.43, "r²SCAN": -3.9, "PBEsol": -4.29, "LDA": -4.76, "HSE06": -3.56}, {"member": "n = 1 (Zr29La2GeO63)", "note": "In HSE06 the polar cell lies 26% of the way from the pure phase to the tetragonal phase, so its piezoelectric constants can be far from an undistorted one's. The polar phase's softest strain has a modulus of 53 GPa in r²SCAN+rVV10, 45 GPa in r²SCAN, 47 GPa in PBEsol, 52 GPa in LDA and 29 GPa in HSE06, so the constants d that involve it are uncertain.", "r²SCAN+rVV10": -3.01, "r²SCAN": -2.73, "PBEsol": -3.02, "LDA": -3.45, "HSE06": -3.31}, {"member": "n = 2 (Zr26La4Ge2O62)", "note": "In every method the polar cell lies 27 to 30% of the way from the pure phase to the tetragonal phase, so its piezoelectric constants can be far from an undistorted one's. Of two searches for the stress-free polar phase, before any neutral vacancy was added, the less distorted cell was kept, which lay 27% of the way to another phase or variant. The other, at 43%, was 5 meV per formula unit lower in r²SCAN+rVV10.", "r²SCAN": -2.0, "PBEsol": -2.58, "HSE06": -2.11}]}, {"quantity": "the tetragonal phase's mean static permittivity", "methods_and_checks": ["DFT, for one domain at 0 K, from structures that the learned potential PET-MAD proposed. Each functional has its own relaxations. Against measurements, the static permittivity of stress-free cells in r²SCAN+rVV10 had errors of −31 to +145% (8 values) in HfO2 and its alloys and −11 to +27% (6 values) in ZrO2 and its alloys."], "members": [{"member": "n = 0 (Zr32O64)", "r²SCAN+rVV10": 48.7, "r²SCAN": 56.8, "PBEsol": 51.5, "LDA": 40.2, "HSE06": 52.3}, {"member": "n = 1 (Zr29La2GeO63)", "note": "In r²SCAN and HSE06 the tetragonal cell has distorted with the cell's own period, and only 79% of the Hf and Zr that could have eight bonds keep them. That can halve its permittivity.", "r²SCAN+rVV10": 36.7, "r²SCAN": 38.8, "PBEsol": 39.0, "LDA": 35.0, "HSE06": 37.1}, {"member": "n = 2 (Zr26La4Ge2O62)", "note": "In every method the tetragonal cell has distorted with the cell's own period, and only 21 to 62% of the Hf and Zr that could have eight bonds keep them. That can halve its permittivity.", "r²SCAN+rVV10": 32.7, "r²SCAN": 35.1, "PBEsol": 34.8, "LDA": 32.4, "HSE06": 30.6}], "agreement": {"margin": 0.4, "all methods": {"on_each_member's_sign": {"agree": 3, "disagree": 0}, "on_each_pair's_order": {"agree": 3, "disagree": 0}}, "r²SCAN against r²SCAN+rVV10": {"on_each_member's_sign": {"agree": 3, "disagree": 0}, "on_each_pair's_order": {"agree": 3, "disagree": 0}, "mean_difference": 4.2, "mean_absolute_difference_as_percent_of_the_mean_size": 10.7, "mean_absolute_difference_in_changes_between_members_as_percent_of_their_mean_size": 37.5}, "PBEsol against r²SCAN+rVV10": {"on_each_member's_sign": {"agree": 3, "disagree": 0}, "on_each_pair's_order": {"agree": 3, "disagree": 0}, "mean_difference": 2.4, "mean_absolute_difference_as_percent_of_the_mean_size": 6.1, "mean_absolute_difference_in_changes_between_members_as_percent_of_their_mean_size": 4.4}, "LDA against r²SCAN+rVV10": {"on_each_member's_sign": {"agree": 3, "disagree": 0}, "on_each_pair's_order": {"agree": 3, "disagree": 0}, "mean_difference": -3.5, "mean_absolute_difference_as_percent_of_the_mean_size": 8.9, "mean_absolute_difference_in_changes_between_members_as_percent_of_their_mean_size": 51.2}, "HSE06 against r²SCAN+rVV10": {"on_each_member's_sign": {"agree": 3, "disagree": 0}, "on_each_pair's_order": {"agree": 3, "disagree": 0}, "mean_difference": 0.633, "mean_absolute_difference_as_percent_of_the_mean_size": 5.2, "mean_absolute_difference_in_changes_between_members_as_percent_of_their_mean_size": 35.6}}}, {"quantity": "the monoclinic phase's mean static permittivity", "methods_and_checks": ["DFT, for one domain at 0 K, from structures that the learned potential PET-MAD proposed. Each functional has its own relaxations. Against measurements, the static permittivity of stress-free cells in r²SCAN+rVV10 had errors of −31 to +145% (8 values) in HfO2 and its alloys and −11 to +27% (6 values) in ZrO2 and its alloys."], "members": [{"member": "n = 0 (Zr32O64)", "r²SCAN+rVV10": 19.8, "r²SCAN": 20.1, "PBEsol": 20.6, "LDA": 19.5, "HSE06": 19.2}, {"member": "n = 1 (Zr29La2GeO63)", "r²SCAN+rVV10": 20.6, "r²SCAN": 21.8, "PBEsol": 21.4, "LDA": 20.0, "HSE06": 20.8}, {"member": "n = 2 (Zr26La4Ge2O62)", "note": "In HSE06 the monoclinic cell lies 28% of the way from the pure phase to the polar phase, so its permittivity can be far from an undistorted one's.", "r²SCAN+rVV10": 20.3, "PBEsol": 21.3, "LDA": 19.9, "HSE06": 22.7}], "agreement": {"margin": 0.2, "all methods": {"on_each_member's_sign": {"agree": 3, "disagree": 0}, "on_each_pair's_order": {"agree": 2, "disagree": 1}}, "PBEsol against r²SCAN+rVV10": {"on_each_member's_sign": {"agree": 3, "disagree": 0}, "on_each_pair's_order": {"agree": 2, "disagree": 0, "too_close_to_tell": 1}, "mean_difference": 0.867, "mean_absolute_difference_as_percent_of_the_mean_size": 4.3, "mean_absolute_difference_in_changes_between_members_as_percent_of_their_mean_size": 25.0}, "LDA against r²SCAN+rVV10": {"on_each_member's_sign": {"agree": 3, "disagree": 0}, "on_each_pair's_order": {"agree": 2, "disagree": 0, "too_close_to_tell": 1}, "mean_difference": -0.433, "mean_absolute_difference_as_percent_of_the_mean_size": 2.1, "mean_absolute_difference_in_changes_between_members_as_percent_of_their_mean_size": 37.5}, "HSE06 against r²SCAN+rVV10": {"on_each_member's_sign": {"agree": 3, "disagree": 0}, "on_each_pair's_order": {"agree": 2, "disagree": 1}, "mean_difference": 0.667, "mean_absolute_difference_as_percent_of_the_mean_size": 5.3, "mean_absolute_difference_in_changes_between_members_as_percent_of_their_mean_size": 375.0}, "r²SCAN against r²SCAN+rVV10": {"on_each_member's_sign": {"agree": 2, "disagree": 0}, "on_each_pair's_order": {"agree": 1, "disagree": 0}, "mean_difference": 0.75, "mean_absolute_difference_as_percent_of_the_mean_size": 3.7, "mean_absolute_difference_in_changes_between_members_as_percent_of_their_mean_size": 112.5}}}]}